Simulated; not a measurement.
{"title": "HCl breaking the last Ge–Ge back bond of (*Ge)GeCl₃, on Si₀.₅Ge₀.₅(100)-(2×1), with one Cl on each dimer atom (after 2 HCl), at site 3", "sort": "cleavage of the last back bond", "process": "chemical etching, by neutral molecules or atoms in a vacuum, with no ions, light or solvent", "equation": "(*Ge)GeCl₃ + HCl(g) → *GeH + GeCl₄(g)", "notation": "A star marks an atom that is bound to the rest of the solid, a dot a dangling bond, and (g) one molecule or atom in the gas.", "surface": "Si₀.₅Ge₀.₅(100)-(2×1), with one Cl on each dimer atom. The surface had already been through (*Ge)₂(*SiCl)GeCl + HCl(g) → (*Ge)₂GeCl₂ + *SiHCl. Then came (*Ge)₂GeCl₂ + HCl(g) → (*Ge)GeCl₃ + *GeH. Each earlier step gave the lowest such product that a search found, whatever its barrier.", "molecules": ["HCl, hydrogen chloride"], "series": [{"series": "A molecule breaks one of a surface atom's bonds (the etchant: HCl; the proton's relay: none; the atom's end groups: Cl₃; the atom's bonds to the solid: 1; the earlier steps: 2 × HCl; the kind of bond: one to the solid)", "what_changes": "the surface and its site", "here": "Si₀.₅Ge₀.₅(100)-(2×1), with one Cl on each dimer atom; site 3; (*Ge)GeCl₃; bond to *Ge (a back bond)"}, {"series": "A molecule breaks one of a surface atom's bonds (the etchant: HCl; the proton's relay: none; the surface: Si₀.₅Ge₀.₅(100)-(2×1), with one Cl on each dimer atom; the site: 3; the atom's end groups at first: Cl; the kind of bond: one to the solid; the earlier steps' gas: HCl)", "what_changes": "the number of earlier steps on that atom, and where an atom has unlike bonds the one that breaks", "here": "2, (*Ge)GeCl₃, bond to *Ge (a back bond)"}], "method": {"slab": "The slab was cut from the bulk crystal, with 7 atomic layers and an H-capped back. The lowest 2 layers and their H are held. For this record DFT relaxed all but the 32 held atoms of the slab's 84 (Ge₂₈Si₂₈H₁₈Cl₁₀), in a periodic cell of 11.07 by 11.07 Å at 90° (1.22 nm²) that is 27.5 Å high. The cell's sides and the held atoms' places were set beforehand, with our DFT code, another plane-wave PAW code.", "dft": "Plane-wave PAW DFT in VASP 6.6.1, with a cutoff of 500 eV, a 2×2 mesh of k-points shifted from Γ by 0.5 and 0.5 of a step, Gaussian smearing of 0.01 eV and a dipole correction. Each gas is one molecule in a box, at the same cutoff. The PAW datasets are VASP's Cl_h, Ge_GW, Ge_d, H_GW and Si, whose projectors are applied in real space on slabs. Of an element's two, the one with the d shell as valence is for its atoms in the bonds that the search named, those that leave, those bound to N, O or F before the step, and a gas's. Structures were converged on r²SCAN+rVV10's own forces, to 0.03 eV/Å unless a doubt says otherwise, by our optimiser, in which a learned potential only chooses the next point. Each energy is then a single point from a fresh start, with its total moment held at a whole number. Where a closed shell on a slab had orbitals that polarise easily, or a narrow gap, a start with opposed moments was tried too, and a triplet if that won, if the gap was narrow or, in r²SCAN+rVV10, if one atom had filled and empty levels close together. A molecule with a small gap was tried at other total moments. Other methods began from r²SCAN+rVV10's moments, and on a slab kept an open shell's total. The lowest state is given, and that search can miss a lower one. The values in HSE06-D3(BJ), rev-vdW-DF2 and RPBE are such single points on r²SCAN+rVV10's structures, and not those methods' own minima or saddles. RPBE has no dispersion term, so can put a state that dispersion binds, as it does a large adsorbed molecule, far too high. Short launches in RPBE start each run, seed its spins, and print the charges of r²SCAN+rVV10's orbitals, which they then hold still. Their energies and forces, of which VASP can warn, aren't used. HSE06's exact exchange is on VASP's coarser grid (PRECFOCK = Fast), which by an estimate puts about 1% of such cases off by 0.02 to 0.05 eV, or over 10% of a small value.", "search": "Paths were searched with the potential PET-MAD (PET-MAD-S 1.6, learned from r²SCAN without spin), with D3(BJ) added. From 1 choice of reacting atoms it relaxed 310 poses with the bonds half made, tried to climb from 39 of them to saddles, and drove the bonds from 78 other starts, and found 2 paths, repeats included. 4 of the lowest paths were then tried in DFT. A path, or another reaction altogether, may exist. Beside those counts, a second search from 32 new starts, with another learned potential, offered DFT two further paths. The lowest product was also sought by a second search, from new starts.", "zero_point_terms": "They are harmonic, from the vibrations of 10 atoms at and around the reacting bonds, with all the others held. DFT's are from central differences of 0.03 Å, which soften the turning of an X–H, so that a free H₂'s or HF's reads up to about 200i cm⁻¹. "}, "known_errors": ["Where 17 saddles from the same search were set against experiments, mostly for small molecules on silicon and metals, r²SCAN+rVV10's energy from the gas was off by 0.38 eV on average (70% of their mean size), and too low in 16. Against seven measured activation energies of eliminations from silanes, halodisilanes and germanes in the gas, r²SCAN+rVV10 with zero-point terms was off by 0.18 eV on average (8%), and missed our mark on the changes between like reactions (0.28 eV off, or about 100% of their mean size). On those molecules ωB97M-V (7%) and CCSD(T) (5%) met our marks. The highest step of one atom's removal didn't predict the measured activation energies of eight whole etches of Si and SiO₂, and missed our mark. Three of those, all by halogens or their atoms, had a stage for which no path to a stable product was found, and the other five were off by 0.8 eV on average (about 80%). These checks, and any counts of repeated searches, are from calculations in our DFT code, another code. The quickest 26 of 28 steps that were searched afresh in both codes had the same sort of outcome, though in one a search found only a part of the path. Their r²SCAN+rVV10 barriers and other energies differed by a mean 0.018 eV (under 2%), and by at most 0.05 eV but for two reaction energies (0.13 and 0.28 eV), whose searches probably found different products. The other 2 weren't compared.", "In a random 44 steps with a whole barrier, a harder search from another seed moved that by a mean 0.04 eV (3%), and lowered no highest saddle by over 0.05 eV, but in two it found only a barrier 0.3 or 0.5 eV (5 or 48%) higher. Of eight with a partial or stray path, it lowered one by 1.05 eV (75% of those barriers' mean). Of 11 with no barrier, it gave a saddle in one. ", "Energies are electronic ones, extrapolated to no smearing, with no zero-point, thermal or entropy terms and no spin–orbit coupling. They hold for this slab and coverage, and the slab's size wasn't varied for this case.", "A surface that earlier steps prepared may not be in its lowest form. ", "The earlier steps leave the group in a pit, where its neighbours' new atoms can press on it, and its leaving relieves that strain. "], "doubts": ["The alloy is one random arrangement, with each layer half Ge and every dimer Si–Ge, whereas Ge gathers at a real face.", "Some of these results are doubtful; see the notes after them."], "reacting_bonds": {"mechanism_searched": "The reacting Ge atom gains Cl, and the Ge atom from which it parts gains H.", "where_the_product's_search_began": "directly", "bonds_to_form": ["Ge52–Cl85", "Ge44–H86"], "bonds_to_break": ["Cl85–H86", "Ge52–Ge44"]}, "outcome": "No path for this step was found, so the barrier is unknown. The search ended thus: “The search hadn't ended after 540 DFT calculations.” The product is the lowest that a separate search with the potential found, relaxed by DFT.", "values": [{"quantity": "barrier", "definition": "No path was found.", "eV": null}, {"quantity": "adsorption energy", "definition": "The energy of the adsorbed complex less that of the reactants apart. It's negative where the gas binds, before it reacts. Only places near the reacting sites were searched.", "eV": {"r²SCAN+rVV10": -0.17, "HSE06-D3(BJ)": -0.16, "rev-vdW-DF2": -0.16, "RPBE": 0.03}, "agreement": "The slab's 3 methods with dispersion agree on the sign, and span 0.01 eV, or 6% of r²SCAN+rVV10's value.", "zero_point_term_to_add_eV": {"r²SCAN+rVV10": 0.02}}, {"quantity": "reaction energy", "definition": "The energy of the products apart less that of the reactants apart. It's negative where the step releases energy.", "eV": {"r²SCAN+rVV10": -0.53, "HSE06-D3(BJ)": -0.33, "rev-vdW-DF2": -0.39, "RPBE": -1.83}, "agreement": "The slab's 3 methods with dispersion agree on the sign, and span 0.20 eV, or 38% of r²SCAN+rVV10's value. RPBE, without dispersion, has the same sign as r²SCAN+rVV10.", "zero_point_term_to_add_eV": {"r²SCAN+rVV10": 0.03}}], "states": {"about": "All of these are r²SCAN+rVV10's, unless a key names another method. An atom's number is its place in the cell, and a bonded neighbour is any atom within about 1.3 times the sum of the covalent radii, which at a saddle can be a mere contact. Energies count from the surface before the step, with any arriving gas far away. Stiff vibrations are the harmonic ones above 1300 cm⁻¹, of the atoms around the reacting bonds alone. A slab's gap and edges are those of the whole thin slab at its k-points, surface states and underside included, so they aren't the material's own. Those points omit Γ, so they can overstate even the slab's gap, and serve only to compare states. Where a molecule has no bound empty level, its LUMO is a state of its box. The dipole is the whole cell's, and is positive where its positive end is on top. Bader's charges are left out where their basins were doubtful, and on a slab with covalent bonds between like atoms, where their signs can mislead. Hirshfeld's are on another scale, and are usually several times smaller. ", "in_order": [{"state": "the surface before the step", "is": "a minimum", "lengths_Å": {"Ge52–Ge44": 2.49}, "bonded_neighbours_Å": {"Ge44": "Si51 2.43, Ge39 2.48, Ge36 2.48, Ge52 2.49", "Ge52": "Cl83 2.15, Cl76 2.15, Cl81 2.16, Ge44 2.49"}, "hirshfeld_charges_e": {"Ge44": 0.02, "Ge52": 0.29}, "gap_eV": {"r²SCAN+rVV10": 1.65, "HSE06-D3(BJ)": 2.06}, "band_edges_from_the_vacuum_eV": {"r²SCAN+rVV10": {"highest_filled": -6.39, "lowest_empty": -4.73}, "HSE06-D3(BJ)": {"highest_filled": -6.66, "lowest_empty": -4.6}}, "dipole_e_Å": -0.92}, {"state": "the arriving gas", "is": "a molecule of HCl", "lengths_Å": {"Cl85–H86": 1.28}, "stiff_vibrations_per_cm": [2979], "bonded_neighbours_Å": {"Cl85": "H86 1.28", "H86": "Cl85 1.28"}, "hirshfeld_charges_e": {"Cl85": -0.11, "H86": 0.11}, "homo_lumo_gap_eV": {"r²SCAN+rVV10": 7.79, "HSE06-D3(BJ)": 8.3}}, {"state": "the adsorbed complex", "is": "a minimum off the path, the lowest that was found with the gas whole, which may lie at another site", "energy_eV": -0.17, "lengths_Å": {"Cl85–H86": 1.28, "H86–Cl81": 2.62, "Cl85–Cl75": 3.55}, "stiff_vibrations_per_cm": [2893], "bonded_neighbours_Å": {"Cl75": "Si51 2.04", "Cl81": "Ge52 2.17", "Cl85": "H86 1.28", "H86": "Cl85 1.28"}, "hirshfeld_charges_e": {"Cl75": -0.05, "Cl81": -0.1, "Cl85": -0.12, "H86": 0.07}, "gap_eV": {"r²SCAN+rVV10": 1.65, "HSE06-D3(BJ)": 2.06}, "dipole_e_Å": -1.1}, {"state": "the surface after the step", "is": "a minimum", "lengths_Å": {"Ge44–H86": 1.53}, "stiff_vibrations_per_cm": [2078], "bonded_neighbours_Å": {"Ge44": "H86 1.53, Si51 2.37, Ge36 2.43, Ge39 2.44", "H86": "Ge44 1.53"}, "hirshfeld_charges_e": {"Ge44": 0.04, "H86": -0.05}, "gap_eV": {"r²SCAN+rVV10": 1.65, "HSE06-D3(BJ)": 2.06}, "band_edges_from_the_vacuum_eV": {"r²SCAN+rVV10": {"highest_filled": -6.23, "lowest_empty": -4.59}, "HSE06-D3(BJ)": {"highest_filled": -6.52, "lowest_empty": -4.46}}, "dipole_e_Å": -0.82}, {"state": "the leaving gas", "is": "a molecule of GeCl₄", "lengths_Å": {"Ge52–Cl85": 2.11}, "bonded_neighbours_Å": {"Ge52": "Cl85 2.11, Cl83 2.11, Cl76 2.11, Cl81 2.11", "Cl85": "Ge52 2.11"}, "hirshfeld_charges_e": {"Ge52": 0.41, "Cl85": -0.1}, "homo_lumo_gap_eV": {"r²SCAN+rVV10": 5.28, "HSE06-D3(BJ)": 6.34}}]}, "structures": {"about": "Positions in Å of the reacting groups and the atoms that hold them, with the vacuum along +z. The minima and saddles are r²SCAN+rVV10's. The slab is periodic in its plane, so two bonded atoms may be printed a cell apart.", "the surface before the step": "Ge36 5.60 2.80 12.51; Ge39 8.33 -0.03 12.70; Ge44 6.77 1.29 14.10; Si51 4.81 0.35 15.17; Ge52 7.77 1.83 16.31; Cl76 8.13 -0.20 16.95; Cl81 6.32 2.68 17.66; Cl83 9.60 2.82 16.84", "the surface after the step": "Ge36 5.57 2.80 12.43; Ge39 8.31 -0.02 12.59; Ge44 6.79 1.33 13.93; Si51 4.97 0.41 15.13; H86 7.59 2.15 14.95"}, "notes_on_the_results": {"doubts": ["The layer is crowded, with a Cl of the reacting atom 3.16 Å from another atom's, and the energies include that strain or its relief."]}, "run_times": ["search for the lowest product with the learned potential PET-MAD and D3(BJ), 3 runs (82 to 86 atoms): 122 to 197 s each on 16 vCPUs (AMD EPYC, Intel Xeon).", "r²SCAN+rVV10 relaxation in VASP, with the learned potential PET-MAD choosing the steps (80 atoms): 610 s on 16 vCPUs (AMD EPYC).", "r²SCAN+rVV10 single point in VASP, after a rough start in RPBE, 13 runs (80 to 86 atoms): 278 to 460 s each on 32 vCPUs (AMD EPYC, Intel Xeon).", "r²SCAN+rVV10 relaxation of a molecule in VASP, with the learned potential PET-MAD choosing the steps, 3 runs (2 to 5 atoms): 57 to 164 s each on 8 vCPUs (AMD EPYC).", "r²SCAN+rVV10 single point of a molecule in VASP, after a rough start in RPBE, 3 runs (2 to 5 atoms): 91 to 140 s each on 8 vCPUs (AMD EPYC).", "r²SCAN+rVV10 relaxation in VASP, with the learned potential PET-MAD choosing the steps, 12 runs (81 to 86 atoms): 358 to 915 s each on 32 vCPUs (AMD EPYC, Intel Xeon).", "relaxations with the learned potential PET-MAD and D3(BJ) (84 atoms): 108 s on 8 vCPUs (AMD EPYC).", "search for the step's paths with the learned potential PET-MAD and D3(BJ), 2 runs (86 atoms): 7,500 to 8,969 s each on 16 vCPUs (AMD EPYC).", "starts for a second search with the learned potential PET-MAD and D3(BJ), 2 runs (86 atoms): 152 to 270 s each on 8 vCPUs (AMD EPYC, Intel Xeon).", "searches for saddles and their ends with a learned potential, and not DFT, 2 runs (86 atoms): 50 to 212 s each on one shared H100.", "single points on a second search's paths with the learned potential PET-MAD and D3(BJ), 2 runs (86 atoms): 52 to 90 s each on 4 vCPUs (Intel Xeon).", "r²SCAN+rVV10 search for saddles and their ends in VASP, with the learned potential PET-MAD choosing the steps, 2 runs (86 atoms): 79,438 to 81,158 s each on 32 vCPUs (AMD EPYC, Intel Xeon).", "first guesses at the step's saddles with the learned potential PET-MAD and D3(BJ) (86 atoms): 208 s on 16 vCPUs (AMD EPYC).", "relaxations with a learned potential, and not DFT (81 atoms): 31 s on one shared H100.", "checks of the proposed structures with the learned potential PET-MAD and D3(BJ) (86 atoms): 24 s on 8 vCPUs (Intel Xeon).", "rev-vdW-DF2 single point of a molecule in VASP, after a rough start in RPBE, 2 runs (2 to 5 atoms): 48 to 57 s each on 8 vCPUs (AMD EPYC).", "RPBE single point of a molecule in VASP, after a rough start in RPBE, 2 runs (2 to 5 atoms): 26 to 28 s each on 8 vCPUs (AMD EPYC).", "HSE06-D3(BJ) single point of a molecule in VASP, after a rough start in RPBE, 2 runs (2 to 5 atoms): 37 to 61 s each on 8 vCPUs (AMD EPYC).", "rev-vdW-DF2 single point in VASP, after a rough start in RPBE, 4 runs (81 to 86 atoms): 375 to 461 s each on 16 vCPUs (AMD EPYC, Intel Xeon).", "RPBE single point in VASP, after a rough start in RPBE, 4 runs (81 to 86 atoms): 192 to 259 s each on 16 vCPUs (AMD EPYC, Intel Xeon).", "HSE06-D3(BJ) single point in VASP, after a rough start in RPBE, 4 runs (81 to 86 atoms): 808 to 2,840 s each on 32 vCPUs (AMD EPYC, Intel Xeon).", "r²SCAN+rVV10 force constants by finite differences in VASP, 4 runs (81 to 86 atoms): 3,067 to 9,836 s each on 32 vCPUs (AMD EPYC, Intel Xeon).", "r²SCAN+rVV10 force constants by finite differences in VASP, 2 runs (2 to 5 atoms): 359 to 1,551 s each on 8 vCPUs (AMD EPYC)."]}